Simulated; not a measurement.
{"material": "amorphous SiO₂/largely crystalline HfO₂ with an oxide layer of 50% Lu and 50% Y", "family": "dipole layers between amorphous silica and largely crystalline hafnia", "design": {"dopant": "Lu", "codopant": "Y", "share": 50}, "added_cations_1e14_per_cm2": {"Lu": 3.63, "Y": 3.63}, "method": "Learned potentials made this structure. NEP89 quenched the two films, and PET-MAD relaxed them, and then, with every mass set to 25 u, melted the middle of the stack at 5000 K, held it at 3200 K for 4.5 ps, cooled it to 1400 K in 9 ps and then to 100 K, and relaxed it. r²SCAN at 500 eV (PAW, Γ point, dipole correction) then relaxed it for up to 12 steps, towards 0.12 eV/Å. Atoms tagged 0 stayed where the potentials put them, and those tagged 2 moved as one body. The undoped stacks' and crystalline oxides' values were calculated beforehand in the DFT code, with the same PAW files. A threshold shift is the vacuum step of a blank, which is the same stack with a layer of HfO₂, less this stack's.", "check_against_measurements": "This method missed its check: for six elements, differences between mean shifts were 0.32 V off, where 0.25 was allowed and predicting no change gives 0.44. That supports a large change's direction, and not its size. The other quantities are unchecked. No measured shift was compared for Lu. Measured with Y alone, in other stacks: −0.14 V for 0.1 nm of its oxide, and −0.22 V for 0.7 nm (Zheng et al., IEEE Transactions on Electron Devices, 2022).", "limits": "There is no silicon channel, gate metal or fixed charge, and the layer was put at the interface by hand. The potentials have no explicit long-range electrostatics. PET-MAD's energies favour large dipoles more than r²SCAN's do, so it probably exaggerates differences between layers. The slab's free faces can set its gap. The melt's height is fixed by an assumed volume for each oxide, which the added thickness mostly repeats.", "note": "This is one small glass. Its step scatters from glass to glass by 0.6 to 1.2 V, depending on the layer, so only the mean of many is a prediction. A state's shares are as the DFT code divides it among the atoms, and another division would give other shares.", "zero_of_the_shifts": "The blank only adds HfO₂ to HfO₂, which should shift nothing, yet its vacuum step lies 0.26 ± 0.05 V from that of the stack with no layer, for an unknown cause. So the zero of these shifts is unsure by about that much, and those from the blank were mostly more negative than the measured ones.", "threshold_shift_of_all_cells_V": {"mean": -0.373, "standard_error": 0.077, "cells": 128, "mean_from_the_stack_with_no_layer": -0.108}, "r2SCAN": {"vacuum_step_hafnia_less_silica_eV": -1.93, "slab_gap_eV": 3.748, "highest_filled_state_shares": {"Si": 0.02, "O": 0.92, "Hf": 0.01, "Y": 0.0, "Lu": 0.05}, "lowest_empty_state_shares": {"Si": 0.0, "O": 0.43, "Hf": 0.56, "Y": 0.0, "Lu": 0.0}, "threshold_shift_V": 0.39, "largest_force_left_eV_per_angstrom": 0.08, "dopants": {"Lu": {"effective_coordination_number": 5.11, "oxygen_bond_angstrom": 2.191, "share_of_its_oxygens_on_Si": 0.68, "share_of_its_oxygens_on_Hf": 0.32}, "Y": {"effective_coordination_number": 5.37, "oxygen_bond_angstrom": 2.278, "share_of_its_oxygens_on_Si": 0.55, "share_of_its_oxygens_on_Hf": 0.35}}, "Si_O_Si_bridges": 37, "oxygens_on_one_Si": 23, "O_O_bonds": 0}, "structure_from_the_learned_potentials": {"cell_angstrom": [10.5, 10.5, 30.0], "elements": "Si O Si O O O O Si Si Si O Si Si O O O O O Si O O O Si Si O O Si O O Si Si O Si O O O O O Si O O Si O O O O O Si Si O O O O Si Si O O O O O O Si Si O O O O Si O Si O O O Hf Hf O Hf Hf O Hf Hf O O O O O O O O O Hf Hf Hf O O O O O O O Hf Hf Hf Hf O O O O Hf O O O Hf O O Hf O O O O O Hf O O O O O Hf O O O O Hf O Hf Hf Hf Hf O O O O O Hf O O O O Y Lu O Y Lu O Y O O Lu O Y O Lu O O", "tags": "11111001000011011001110101010110000100111000010100101100000111001011101122211121121121111122211112121112121211111212221211212212111211111211122111111111111111111111", "positions_angstrom": [[7.437, 5.825, 10.187], [0.521, 10.247, 12.649], [1.84, 4.335, 10.953], [2.414, 2.435, 14.858], [7.282, 0.413, 10.189], [4.228, 0.771, 6.344], [3.615, 0.023, 8.699], [10.47, 6.732, 10.469], [8.544, 1.323, 6.46], [1.654, 8.799, 6.965], [7.317, 7.693, 6.442], [6.32, 3.353, 6.497], [7.065, 10.146, 13.741], [7.51, 4.176, 10.03], [10.498, 6.438, 8.886], [6.668, 8.766, 12.996], [8.876, 6.503, 10.821], [3.289, 8.769, 6.796], [4.272, 9.977, 7.314], [4.964, 10.187, 11.216], [0.102, 3.142, 14.026], [1.926, 6.838, 18.3], [1.027, 1.058, 6.176], [6.14, 3.376, 9.493], [3.034, 5.487, 8.362], [5.67, 2.304, 10.612], [7.544, 6.204, 7.084], [0.505, 8.243, 10.968], [8.376, 9.32, 8.325], [5.337, 2.455, 18.14], [6.825, 5.169, 15.1], [3.107, 3.1, 7.471], [0.102, 6.146, 7.306], [7.594, 2.522, 5.912], [7.888, 10.376, 6.045], [6.174, 3.888, 14.411], [9.104, 5.886, 6.777], [1.35, 9.315, 8.506], [1.675, 3.349, 13.702], [9.738, 10.494, 10.252], [0.757, 5.546, 11.24], [2.081, 4.222, 8.006], [1.308, 1.248, 7.781], [0.946, 4.78, 6.998], [2.177, 1.953, 5.398], [1.875, 3.163, 12.079], [8.712, 1.345, 8.105], [6.067, 0.823, 11.204], [7.343, 9.203, 7.045], [6.665, 4.953, 6.504], [3.687, 1.73, 18.09], [1.139, 9.95, 5.918], [6.614, 0.961, 12.799], [3.994, 5.718, 9.646], [8.544, 0.18, 9.229], [5.803, 9.532, 7.436], [6.145, 2.661, 7.975], [0.892, 7.412, 6.656], [7.179, 6.339, 8.663], [4.972, 2.712, 16.527], [1.505, 3.72, 9.471], [0.48, 9.956, 11.081], [2.012, 0.276, 8.893], [4.918, 3.121, 5.66], [3.263, 5.088, 10.976], [10.025, 1.533, 5.816], [1.718, 0.336, 10.467], [9.251, 7.452, 17.043], [5.178, 4.648, 9.373], [3.613, 2.255, 6.171], [4.338, 7.238, 9.862], [10.087, 6.044, 16.746], [1.96, 9.548, 22.753], [8.966, 7.877, 23.884], [0.227, 5.44, 22.275], [0.331, 6.094, 20.264], [8.993, 2.514, 21.618], [7.177, 0.333, 19.494], [8.976, 4.451, 22.781], [1.832, 8.554, 16.713], [3.792, 5.83, 18.124], [7.217, 6.632, 24.012], [2.394, 4.315, 18.56], [7.191, 6.246, 20.404], [5.464, 1.485, 23.458], [8.652, 2.091, 15.769], [7.19, 4.96, 16.685], [5.688, 6.798, 18.366], [2.082, 9.587, 18.655], [5.412, 1.684, 19.727], [3.707, 0.149, 23.291], [7.208, 0.149, 23.302], [5.464, 7.885, 23.877], [1.458, 9.818, 15.252], [3.715, 3.516, 21.273], [8.05, 7.895, 16.101], [10.414, 8.526, 17.286], [3.719, 9.071, 24.594], [6.912, 1.79, 17.835], [8.967, 1.481, 23.474], [0.188, 0.189, 19.399], [9.312, 2.466, 17.576], [3.587, 0.303, 19.548], [3.727, 5.444, 22.274], [3.745, 6.267, 20.233], [1.966, 1.485, 23.456], [8.576, 6.996, 18.494], [1.955, 6.978, 22.077], [7.215, 5.172, 18.629], [3.782, 0.977, 21.483], [9.003, 1.7, 19.569], [7.235, 1.019, 21.446], [1.973, 2.522, 21.652], [5.477, 4.457, 22.771], [7.224, 3.568, 21.136], [0.206, 0.147, 23.301], [5.457, 6.977, 22.071], [3.716, 6.63, 24.014], [3.536, 4.861, 16.383], [0.212, 9.067, 24.602], [1.638, 7.112, 15.313], [5.462, 7.844, 20.153], [7.206, 9.07, 24.602], [0.575, 3.512, 17.044], [1.976, 4.455, 22.772], [0.217, 6.626, 24.02], [5.578, 9.658, 18.687], [7.232, 5.441, 22.273], [0.241, 3.505, 21.205], [5.43, 4.073, 18.678], [5.856, 6.516, 14.96], [5.466, 9.55, 22.742], [2.763, 3.064, 16.776], [0.253, 8.793, 20.414], [0.509, 5.132, 18.402], [8.849, 7.965, 20.249], [5.474, 2.58, 21.689], [1.963, 7.88, 23.882], [1.863, 1.376, 19.907], [7.098, 8.899, 20.65], [0.014, 0.909, 21.464], [8.969, 6.974, 22.076], [8.96, 9.544, 22.756], [1.967, 7.76, 20.144], [8.264, 5.443, 14.361], [3.714, 8.858, 20.459], [8.634, 10.259, 14.034], [9.069, 4.274, 18.686], [5.959, 8.381, 16.487], [4.942, 8.151, 11.636], [2.029, 4.904, 14.0], [10.333, 0.887, 14.68], [10.463, 5.429, 14.693], [6.215, 10.292, 15.159], [1.392, 8.365, 13.478], [10.154, 7.082, 13.423], [8.809, 9.724, 19.096], [3.601, 6.278, 14.711], [6.531, 6.446, 11.377], [8.064, 7.102, 13.014], [0.065, 0.943, 17.53], [6.554, 2.053, 15.326], [3.466, 7.716, 13.111], [3.829, 7.647, 16.673]]}, "structure_after_r2SCAN": {"cell_angstrom": [10.5, 10.5, 30.0], "elements": "Si O Si O O O O Si Si Si O Si Si O O O O O Si O O O Si Si O O Si O O Si Si O Si O O O O O Si O O Si O O O O O Si Si O O O O Si Si O O O O O O Si Si O O O O Si O Si O O O Hf Hf O Hf Hf O Hf Hf O O O O O O O O O Hf Hf Hf O O O O O O O Hf Hf Hf Hf O O O O Hf O O O Hf O O Hf O O O O O Hf O O O O O Hf O O O O Hf O Hf Hf Hf Hf O O O O O Hf O O O O Y Lu O Y Lu O Y O O Lu O Y O Lu O O", "tags": "11111001000011011001110101010110000100111000010100101100000111001011101122211121121121111122211112121112121211111212221211212212111211111211122111111111111111111111", "positions_angstrom": [[7.409, 5.809, 10.179], [0.51, 10.189, 12.609], [1.793, 4.276, 10.899], [2.195, 2.102, 14.638], [7.287, 0.378, 10.206], [4.228, 0.771, 6.344], [3.615, 0.023, 8.699], [10.429, 6.69, 10.466], [8.544, 1.323, 6.46], [1.654, 8.799, 6.965], [7.317, 7.693, 6.442], [6.32, 3.353, 6.497], [7.009, 9.994, 13.678], [7.513, 4.163, 10.017], [10.498, 6.438, 8.886], [6.477, 8.675, 12.939], [8.836, 6.488, 10.802], [3.289, 8.769, 6.796], [4.272, 9.977, 7.314], [4.917, 10.203, 11.191], [-0.065, 2.916, 13.771], [1.713, 6.518, 18.038], [1.027, 1.058, 6.176], [6.146, 3.364, 9.495], [3.034, 5.487, 8.362], [5.686, 2.292, 10.621], [7.544, 6.204, 7.084], [0.49, 8.207, 10.939], [8.376, 9.32, 8.325], [5.142, 2.152, 17.864], [6.647, 4.982, 14.798], [3.107, 3.1, 7.471], [0.102, 6.146, 7.306], [7.594, 2.522, 5.912], [7.888, 10.376, 6.045], [5.912, 3.766, 14.082], [9.104, 5.886, 6.777], [1.35, 9.315, 8.506], [1.519, 3.075, 13.496], [9.748, 10.495, 10.233], [0.712, 5.482, 11.225], [2.081, 4.222, 8.006], [1.308, 1.248, 7.781], [0.946, 4.78, 6.998], [2.177, 1.953, 5.398], [1.804, 2.991, 11.892], [8.712, 1.345, 8.105], [6.051, 0.801, 11.182], [7.343, 9.203, 7.045], [6.665, 4.953, 6.504], [3.505, 1.401, 17.794], [1.139, 9.95, 5.918], [6.6, 0.881, 12.804], [3.979, 5.683, 9.648], [8.544, 0.18, 9.229], [5.803, 9.532, 7.436], [6.145, 2.661, 7.975], [0.892, 7.412, 6.656], [7.179, 6.339, 8.663], [4.767, 2.448, 16.256], [1.452, 3.701, 9.417], [0.483, 9.93, 11.038], [2.012, 0.276, 8.893], [4.918, 3.121, 5.66], [3.218, 5.034, 10.96], [10.025, 1.533, 5.816], [1.729, 0.315, 10.468], [9.056, 7.171, 16.762], [5.17, 4.626, 9.394], [3.613, 2.255, 6.171], [4.296, 7.212, 9.812], [9.885, 5.757, 16.478], [1.734, 9.194, 22.459], [8.74, 7.523, 23.589], [0.001, 5.086, 21.981], [0.11, 5.75, 19.977], [8.771, 2.165, 21.328], [6.961, 0.024, 19.216], [8.75, 4.097, 22.487], [1.662, 8.226, 16.502], [3.599, 5.545, 17.847], [6.991, 6.278, 23.717], [2.205, 4.005, 18.272], [6.987, 5.911, 20.12], [5.239, 1.13, 23.164], [8.455, 1.886, 15.487], [6.975, 4.638, 16.373], [5.501, 6.491, 18.093], [1.852, 9.271, 18.412], [5.19, 1.372, 19.454], [3.482, -0.205, 22.996], [6.983, -0.206, 23.008], [5.238, 7.531, 23.583], [1.346, 9.574, 15.133], [3.485, 3.169, 20.988], [7.893, 7.623, 15.772], [10.221, 8.225, 17.067], [3.493, 8.717, 24.299], [6.72, 1.523, 17.594], [8.741, 1.127, 23.18], [-0.032, -0.158, 19.075], [9.068, 2.179, 17.314], [3.369, -0.016, 19.26], [3.501, 5.089, 21.98], [3.533, 5.935, 19.958], [1.74, 1.131, 23.162], [8.317, 6.716, 18.18], [1.73, 6.624, 21.783], [6.993, 4.874, 18.32], [3.544, 0.631, 21.192], [8.786, 1.378, 19.299], [7.008, 0.674, 21.164], [1.743, 2.165, 21.356], [5.251, 4.103, 22.476], [7.001, 3.216, 20.865], [-0.02, -0.207, 23.006], [5.232, 6.623, 21.777], [3.491, 6.276, 23.72], [3.386, 4.583, 16.124], [-0.014, 8.713, 24.308], [1.496, 6.828, 15.084], [5.243, 7.522, 19.882], [6.98, 8.716, 24.308], [0.362, 3.188, 16.795], [1.75, 4.101, 22.478], [-0.009, 6.272, 23.726], [5.353, 9.352, 18.423], [7.006, 5.087, 21.979], [0.014, 3.158, 20.918], [5.224, 3.764, 18.412], [5.701, 6.342, 14.74], [5.24, 9.196, 22.447], [2.596, 2.789, 16.526], [0.021, 8.452, 20.124], [0.304, 4.81, 18.111], [8.617, 7.632, 19.962], [5.246, 2.239, 21.407], [1.737, 7.526, 23.588], [1.637, 1.067, 19.585], [6.875, 8.572, 20.378], [-0.189, 0.555, 21.171], [8.744, 6.62, 21.781], [8.734, 9.19, 22.462], [1.741, 7.432, 19.876], [8.099, 5.248, 14.095], [3.492, 8.526, 20.18], [8.592, 9.897, 13.87], [8.846, 3.982, 18.405], [5.778, 8.15, 16.241], [4.85, 8.137, 11.575], [1.901, 4.612, 13.84], [10.232, 0.674, 14.568], [10.315, 5.188, 14.421], [6.168, 10.144, 15.085], [1.281, 8.21, 13.326], [10.058, 6.923, 13.279], [8.58, 9.405, 18.827], [3.46, 6.02, 14.454], [6.479, 6.428, 11.347], [7.974, 7.104, 13.0], [-0.209, 0.62, 17.212], [6.365, 1.941, 15.002], [3.351, 7.591, 12.992], [3.659, 7.376, 16.472]]}, "run_times": ["melt and quench of 2 cells with the learned potential PET-MAD, 64 runs (164 atoms): 2,047 to 5,212 s each on 4 vCPUs (AMD EPYC, Intel Xeon).", "r²SCAN relaxation, 128 runs (164 atoms): 135 to 1,045 s each on 16 vCPUs (AMD EPYC, Intel Xeon).", "HSE06 single point, 4 runs (164 atoms): 810 to 1,024 s each on 16 vCPUs (Intel Xeon)."]}